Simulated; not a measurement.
{"formula": "C13H13ClN2OS", "space_group": "P-1", "property": "band gap", "method": {"name": "HSE06, without phonons or spin–orbit coupling, but for the values that name the coupling", "program": "dft", "known_error": ""}, "notes": ["HSE06's band edges were sought on its k-mesh, at points where the ground state's bands lie at or near their edges, and where its own levels pointed to a narrower gap. So a place that symmetry doesn't fix is usually taken from those bands, and is only rough.", "Coordinates of k are in the reciprocal axes of the conventional cell."], "values": {"band_gap_eV": 3.49, "gap_type": "indirect", "valence_top_at": "near k = (0.22, 0.45, 0.64)", "conduction_bottom_at": "zone-boundary point k = (0.5, 0, 0)", "least_direct_gap_eV": 3.56, "least_direct_gap_at": "near k = (0.33, 0.47, 0.33)", "band_gap_with_spin_orbit_eV": 3.49}, "structure": {"cell": {"a": 7.221, "b": 8.055, "c": 12.473, "alpha": 73.33, "beta": 88.93, "gamma": 70.34}, "sites": [["C", "2i", -0.007, 0.112, 0.111], ["C", "2i", 0.0723, 0.982, 0.2141], ["C", "2i", 0.1174, 0.1797, 0.0391], ["C", "2i", 0.1903, 0.6281, 0.6933], ["C", "2i", 0.2741, 0.9173, 0.2452], ["C", "2i", 0.3486, 0.4879, 0.3168], ["C", "2i", 0.3191, 0.1181, 0.0684], ["C", "2i", 0.3194, 0.2262, 0.5828], ["C", "2i", 0.3264, 0.4663, 0.6622], ["C", "2i", 0.3591, 0.7699, 0.3568], ["C", "2i", 0.4225, 0.3214, 0.2754], ["C", "2i", 0.3965, 0.9858, 0.1709], ["C", "2i", 0.4727, 0.5864, 0.3377], ["H", "2i", 0.0234, 0.0708, 0.7285], ["H", "2i", 0.039, 0.6312, 0.6872], ["H", "2i", 0.1635, 0.84, 0.914], ["H", "2i", 0.0816, 0.4008, 0.6337], ["H", "2i", 0.229, 0.6206, 0.779], ["H", "2i", 0.2363, 0.7562, 0.4068], ["H", "2i", 0.1956, 0.7585, 0.6379], ["H", "2i", 0.2985, 0.2781, 0.2648], ["H", "2i", 0.4162, 0.9245, 0.4559], ["H", "2i", 0.4137, 0.1725, 0.0111], ["H", "2i", 0.4844, 0.3545, 0.1946], ["H", "2i", 0.4454, 0.0627, 0.8071], ["H", "2i", 0.538, 0.2063, 0.3333], ["O", "2i", 0.171, 0.5472, 0.3313], ["N", "2i", 0.2311, 0.3633, 0.6306], ["N", "2i", 0.4863, 0.8225, 0.4202], ["S", "2i", 0.1824, 0.1316, 0.5289], ["Cl", "2i", 0.0204, 0.3402, 0.9096]], "relaxed_in": "r²SCAN+rVV10", "starting_structure": "a measured one from the Crystallography Open Database"}, "ground_state": {"method": "r²SCAN+rVV10", "program": "dft", "energy_above_hull_meV_per_atom": 219, "band_gap_eV": 2.75, "magnetic_order": "none"}, "notes_on_the_results": {"notes": ["Spin–orbit coupling doesn't change the gap in r²SCAN on this structure, and so is taken not to change HSE06's.", "The remaining notes are on the crystal's structure and ground state.", "Its volume ends 7% smaller than in the measured structure from which it began. The calculation leaves out thermal and zero-point expansion."]}, "run_times": {"this_property": ["HSE06 single point with band energies (62 atoms, 18 k-points, bands at 10 k-points): 32 s on 32 vCPUs (AMD EPYC).", "r²SCAN single point, 2 runs (62 atoms): 6 s (18 k-points) and 20 s (75 k-points) on 16 vCPUs (AMD EPYC).", "r²SCAN single point with band energies, 3 runs (62 atoms, 18 k-points): from 13 s (bands at 30 k-points) to 24 s (bands at 96 k-points) on 16 vCPUs, summing to 58 s.", "r²SCAN+SOC single point with band energies (62 atoms, 18 k-points, with a search for the band edges over many further k-points): 26 s on 16 vCPUs (AMD EPYC).", "Together these used 46 vCPU-minutes.", "Of these, the runs added for a study of the band edges with spin–orbit coupling (methods run: r²SCAN, r²SCAN+SOC) used 29 vCPU-minutes.", "A calculation may also rest on runs that weren't added for it."]}}